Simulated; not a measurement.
{"formula": "LiPbVCl6", "space_group": "P312", "property": "orbital make-up of the electronic states", "method": {"name": "r²SCAN+U (U = 1 eV on V), with Löwdin's projections of the states", "program": "our DFT code", "known_error": "In our tests on eleven compounds of Cr to Ni, VASP's U, which acts on other orbitals than our DFT code's, gave the d states 1 to 9 points more of the valence edge, in one made the lowest empty state another band's, and moved the d states' centre up by up to 0.4 eV and the anion's p down by up to 0.6 in the five where those were compared, while another choice of orbitals often changes a share by 10 to 60% of itself."}, "notes": ["Our DFT code projects the states on free atoms' orbitals, made orthogonal by Löwdin's method, and our own script averages over energy, so counts and shares are approximate.", "A shell's centre is the mean energy of the middle 80% of its filled states, over all its element's atoms, and its marks are the means around their 10% and 90% points. Its count includes its share of the bonds, so a formally empty shell has one too.", "Energies are from the valence-band top, and states are counted down to −17 eV. A shell may have gaps between its marks, so its centre is a mean and needn't be a level. Weight in a distant band can pull a mark far out, and the centre too.", "The U lowers the filled states of the shell that it acts on and raises the empty ones, so these figures depend on its size.", "The shares of the highest filled and the lowest empty state are means over any states that are degenerate with them. Those within 0.3 eV can differ, since a flatter band nearby can outweigh that state.", "The rest of the states lies in shells that aren't named, such as most elements' outer s, or in no orbital, as between the atoms. Most metals' empty p shells aren't projected on, so their neighbours' counts and shares take in part of that weight.", "These states are calculated without spin–orbit coupling, which would split Pb 6p.", "The remaining notes are on the crystal's structure and ground state.", "In our tests on five chlorides and bromides, the gap in r²SCAN with a U was up to 1.5 eV too narrow.", "r²SCAN+U can choose the wrong magnetic order, or give one to a crystal that really has none."], "caution": "The crystal's structure or ground state is in some doubt; see the notes after the results.", "structure": {"cell": {"a": 6.449, "c": 6.14}, "sites": [["Li", "1a", 0, 0, 0], ["Pb", "1d", "1/3", "2/3", 0.5], ["V", "1e", "2/3", "1/3", 0], ["Cl", "6l", 0.3501, 0.0394, 0.7773]], "relaxed_in": "r²SCAN+U (U = 1 eV on V)", "starting_structure": "a calculated one from the Alexandria database"}, "values": {"filled_shells": {"Pb 6s": {"electrons_per_atom": 2.0, "centre_eV": -6.31, "lower_mark_eV": -7.7, "upper_mark_eV": -1.0}, "Pb 6p": {"electrons_per_atom": 1.2, "centre_eV": null, "lower_mark_eV": null, "upper_mark_eV": -1.7}, "V 3d": {"electrons_per_atom": 3.4, "centre_eV": -1.84, "lower_mark_eV": -4.7, "upper_mark_eV": -0.1}, "Cl 3p": {"electrons_per_atom": 5.5, "centre_eV": -2.25, "lower_mark_eV": -3.7, "upper_mark_eV": -1.0}}, "shares_within_0.3_eV_of_the_valence_band_top_percent": {"V 3d": 59, "Cl 3p": 36, "Pb 6s": 2, "Pb 6p": 1, "the rest": 1}, "shares_within_0.3_eV_of_the_conduction_band_bottom_percent": {"V 3d": 86, "Cl 3p": 12, "Pb 6p": 1, "the rest": 1}, "shares_of_the_highest_filled_state_percent": {"V 3d": 53, "Cl 3p": 39, "Pb 6s": 6, "Pb 6p": 1, "the rest": 1}, "shares_of_the_lowest_empty_state_percent": {"V 3d": 88, "Cl 3p": 10, "the rest": 2}}, "ground_state": {"method": "r²SCAN+U", "program": "our DFT code", "energy_above_hull_meV_per_atom": 25, "magnetic_order": "antiferromagnetic"}, "notes_on_the_results": {"notes": ["Part of Pb 6p lies far down, among the s bands, which pull its lower mark down to −14.5 eV, and can pull its centre too, which comes out at −4.81 eV, so neither is given as a value.", "The remaining notes are on the crystal's structure and ground state.", "The electrons with a U may settle in several states, and this is the lowest that a search found in this cell."]}, "run_times": {"this_property": ["Our DFT code, r²SCAN+U single point with density of states (18 atoms, 75 k-points, 500-point k-mesh for the density of states, spin-polarised): 56 s on 16 vCPUs (Intel Xeon)."]}}